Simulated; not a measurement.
{"formula": "LiPbSb", "space_group": "P4/nmm", "property": "Mössbauer parameters", "of": {"nucleus": "121Sb"}, "method": {"name": "r²SCAN+rVV10", "program": "dft", "known_error": "In our tests its isomer shifts missed 16 measured ones by 0.5 mm/s on average, and its quadrupole couplings missed 83 measured ones of various elements, three of them Sb's, by 10% in the median."}, "notes": ["The parameters are for atoms at rest. Velocities are for the γ ray of 37.13 keV. The coupling is eQVzz, for the ground level's tabulated quadrupole moment Q of −543 mb (Stone, IAEA, INDC(NDS)-0833, 2021).", "The isomer shift is against InSb, from the density at the nucleus by a straight line that is fitted to the measured shifts of 16 sites. In our tests that line put InSb itself at +0.47 mm/s, and not at zero. How well it ranks similar crystals hasn't been tested.", "Spin–orbit coupling is left out, which can move the gradients at and beside Pb and Sb. In our tests it moved some heavy elements' by next to nothing, and Bi's in Bi₂Se₃ by over half.", "The remaining notes are on the crystal's structure and ground state.", "Without spin–orbit coupling, the gap in r²SCAN+rVV10 of a compound of Pb, Bi or Po can be far wider than the real one, as it is in PbTe and Bi₂Te₃.", "With spin–orbit coupling a gap in r²SCAN+rVV10 is usually too narrow, so it needn't be nearer the real one than the gap without."], "values": {"sites": {"Sb": {"isomer_shift_mm_per_s": 0.06, "quadrupole_coupling_mm_per_s": -2.12, "Vzz_1e21_V_per_m2": 4.84, "asymmetry": 0, "Vzz_axis": "along c (towards a neighbouring Pb)"}}}, "structure": {"origin_choice": 2, "cell": {"a": 4.684, "c": 6.969}, "sites": [["Li", "2a", 0.75, 0.25, 0], ["Pb", "2c", 0.25, 0.25, 0.3248], ["Sb", "2c", 0.25, 0.25, 0.76]], "relaxed_in": "r²SCAN+rVV10", "starting_structure": "a calculated one from the Open Quantum Materials Database"}, "ground_state": {"method": "r²SCAN+rVV10", "program": "dft", "energy_above_hull_meV_per_atom": 0, "magnetic_order": "none"}, "notes_on_the_results": {"notes": ["By Löwdin's projections, Sb's valence shell holds 1.66 s and 3.91 p electrons, of which the p orbital along the axis of Vzz holds 1.26 electrons, and the two across it 1.33 each on average. These counts move charge from anions to cations, so they compare only between sites with like neighbours, and to about 0.03 electron. In our tests an imbalance of under 0.2 electron followed the gradient poorly. In a few test crystals an s electron was worth about −19 mm/s of shift, and a p electron +1."]}, "run_times": {"this_property": ["r²SCAN+rVV10 single point with electric field gradients (6 atoms, 256 k-points): 5 s on 4 vCPUs (AMD EPYC).", "r²SCAN+rVV10 single point (6 atoms, 256 k-points): 15 s on 4 vCPUs (Intel Xeon).", "Together these used 80 vCPU-seconds."]}}